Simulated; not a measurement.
{"material": "amorphous Ta₅₀Nb₃₅La₁₅ oxide", "nominal_atomic_percent": {"La": 4.48, "Nb": 10.45, "O": 70.15, "Ta": 14.93}, "how_its_cells_were_made": "The learned potential PET-MAD-S 1.6 cooled 6 melts of about 100 atoms (starting temperature 3900 to 4500 K) at 86 to 99 K/ps, with its pressure corrected to DFT's, to 45% of their starting temperature, and then to 300 K in a few ps. VASP, in r²SCAN+rVV10 without spin, then relaxed each glass's atoms and volume at 0 K. Springs kept the hot anions from pairing. So fast a quench leaves more disorder than a real glass has, and the composition may really crystallise or unmix.", "cell": "Number 1 of 6. One cell's values scatter about the glass's.", "atoms_in_the_cell": {"La": 5, "Nb": 10, "O": 70, "Ta": 15}, "structure": {"method": "A learned potential's quench, last relaxed in r²SCAN+rVV10 by our DFT code.", "cubic_cell_side_angstrom": 11.536, "positions_angstrom": {"La": [[3.48, 10.97, 8.18], [7.28, 0.8, 6.23], [2.28, 9.91, 2.85], [10.88, 6.19, 6.11], [10.41, 8.07, 2.09]], "Nb": [[5.38, 8.41, 3.22], [5.4, 9.69, 0.46], [10.63, 4.64, 3.15], [5.82, 3.25, 2.28], [10.7, 1.64, 4.41], [7.66, 5.96, 7.44], [11.19, 5.11, 11.41], [3.2, 8.3, 6.05], [0.28, 9.46, 5.69], [8.19, 9.02, 5.35]], "O": [[11.3, 2.0, 0.11], [9.5, 4.08, 11.47], [1.94, 3.15, 8.63], [7.21, 2.64, 1.24], [0.12, 10.21, 7.56], [4.82, 4.41, 1.03], [11.44, 2.16, 6.35], [10.67, 11.0, 10.95], [9.19, 0.33, 7.47], [5.8, 2.12, 3.96], [9.73, 2.88, 2.43], [10.75, 6.82, 0.02], [4.44, 9.47, 6.59], [2.12, 10.01, 5.46], [2.52, 2.13, 4.86], [4.98, 1.69, 10.7], [3.85, 9.47, 10.4], [2.66, 8.67, 8.16], [7.36, 9.47, 7.06], [2.32, 0.82, 10.28], [9.0, 1.81, 4.86], [8.43, 9.99, 9.6], [6.15, 4.82, 7.54], [9.42, 0.51, 1.27], [4.78, 0.71, 6.12], [8.3, 1.42, 10.64], [6.82, 11.13, 11.5], [4.13, 2.13, 2.08], [6.19, 6.81, 2.98], [1.18, 7.77, 6.08], [5.3, 7.72, 8.62], [0.42, 9.89, 1.37], [9.07, 5.75, 2.22], [6.35, 8.64, 10.77], [1.97, 0.96, 7.28], [3.62, 8.18, 4.15], [0.02, 3.4, 4.23], [8.92, 9.3, 0.87], [9.24, 4.93, 4.59], [11.15, 11.46, 5.41], [6.3, 9.01, 4.69], [8.63, 7.84, 3.72], [7.93, 7.35, 8.67], [1.04, 4.59, 6.82], [1.62, 5.36, 10.75], [4.05, 6.5, 6.37], [0.12, 9.18, 3.85], [4.11, 8.74, 1.64], [11.44, 6.42, 8.45], [4.04, 11.19, 3.6], [4.45, 4.43, 9.57], [1.85, 0.6, 1.32], [2.84, 6.08, 8.58], [2.57, 3.1, 11.42], [3.78, 6.69, 11.09], [5.89, 10.84, 9.0], [9.14, 5.02, 7.44], [8.45, 10.66, 4.79], [6.42, 9.52, 2.04], [11.32, 0.61, 2.94], [7.59, 6.67, 5.71], [11.4, 1.29, 9.01], [3.63, 3.64, 6.7], [0.23, 4.61, 1.54], [11.41, 6.22, 3.68], [6.71, 1.78, 8.3], [4.28, 11.23, 0.73], [10.0, 8.5, 5.99], [6.69, 4.47, 3.36], [11.42, 3.97, 9.75]], "Ta": [[4.19, 1.23, 4.47], [7.91, 6.01, 3.67], [3.7, 7.86, 9.53], [6.51, 0.95, 9.91], [3.59, 4.8, 11.14], [1.01, 2.2, 10.1], [1.12, 5.13, 8.7], [9.11, 2.42, 0.7], [3.43, 1.32, 0.47], [6.99, 9.03, 8.91], [11.48, 0.14, 1.07], [10.98, 0.4, 7.37], [1.81, 2.66, 6.59], [8.82, 10.74, 11.35], [4.29, 5.08, 7.59]]}}, "density": {"method": "The volume that VASP's r²SCAN+rVV10 gave after the learned potential's quench.", "known_error": "It was 4% from the measured density (root mean square) in 45 oxide glasses and dense films.", "g_per_cm3": 5.9}, "thermal_conductivity": {"method": "Calculated by the harmonic theory of Allen and Feldman, in r²SCAN+rVV10 without spin, by our plane-wave PAW DFT code. That relaxed the cell's atoms again at its volume, to 0.003 eV/Å, and found its force constants by perturbation theory, at 500 eV and Γ. They were interpolated to 4×4×4 wavevectors, with the long-ranged forces of the Born charges. A mode's diffusivity sums its couplings to the others by the heat flux, and we gave that sum's delta function a Gaussian's standard deviation of 1.1 meV, which is four spacings of the lower half of the modes. The modes have Bose–Einstein statistics, and the structure is frozen at every temperature. Anharmonicity, the long free paths of sound waves, any electrons' heat and a film's interfaces are left out.", "known_error": "It usually reads low, and it failed its check on films. For about 55 bulk oxide glasses at room temperature, it gave a median 0.8 of the measured value, and 0.65 to 1.1 for eight in ten. About a quarter of those were measured as diffusivities, which we multiplied by our own heat capacities. For 19 oxide and nitride films the median was 0.8 too, but that range was 0.5 to 1.6, and it predicted the changes between one laboratory's films no better than assuming none. In–Zn and In–Ga–Zn oxides read 0.45 to 0.75, and no oxide of Hf or Zr could be checked. Other temperatures are nearly unchecked, and the cold values can be much lower still, as Si₃N₄'s was at 100 K.", "cautions": ["Some of these results are doubtful; see the notes after them."], "at_300_k_w_per_m_k": 0.604, "along_x_y_and_z_at_300_k_w_per_m_k": [0.607, 0.58, 0.625], "by_temperature_w_per_m_k": {"100 K": 0.31, "150 K": 0.418, "200 K": 0.498, "250 K": 0.559, "300 K": 0.604, "400 K": 0.664, "500 K": 0.699, "600 K": 0.721}, "notes_on_the_results": {"cautions": ["In this cell, some interpolated modes away from Γ are imaginary, and are left out."]}}, "dielectric_response": {"method": "Perturbation theory in r²SCAN+rVV10 by our DFT code, on a shifted 2×2×2 mesh, with the ions' part from the harmonic modes at Γ. One soft mode can dominate that part in a cell.", "known_error": "These weren't themselves checked against measurements. In 356 oxide cells both constants were a median 2% above those of a method in VASP, whose static constant erred by about 25% against measured oxides. That one was 1.6 to 1.8 times too high for five of nine films with much La or Zr, and only 0.4 to 0.6 of the four highest measured constants, those of Nb₂O₅, SrTa₂O₆, LaLuO₃ and a bismuth borate.", "electronic_dielectric_constant": 4.01, "static_dielectric_constant": 21.2, "mean_born_charges_e": {"La": 4.43, "Nb": 5.74, "O": -2.39, "Ta": 5.84}}, "run_times": ["r²SCAN+rVV10 relaxation, perturbation theory with a field and Allen–Feldman sums in our DFT code (100 atoms): 602 s on 16 vCPUs (AMD EPYC)."]}